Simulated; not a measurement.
{"formula": "La2Pd2O5", "space_group": "P4_2/m", "property": "spin–orbit splittings at the band edges", "method": {"name": "r²SCAN with spin–orbit coupling", "program": "dft", "known_error": "In our tests on 11 semiconductors with no atom heavier than tellurium, r²SCAN's split-off energies were typically 5% under the measured ones (in Carrier and Wei, arXiv:cond-mat/0403409), while its gaps are usually too narrow, and its spin splittings have had only one test against measurement (Sakano et al., arXiv:1205.3005)."}, "notes": ["The bands, and so the gap, were made self-consistent with spin–orbit coupling, with no atom moved.", "The crystal has an inversion, which with time reversal keeps every level twofold, so no band's spins are split.", "The remaining notes are on the crystal's structure and ground state.", "In our tests on compounds of Rh, Ir, Pd, Pt or Au with oxygen or a halogen, the gap in r²SCAN was typically 30 to 50% narrower than HSE06's, which may itself be too wide."], "structure": {"cell": {"a": 6.711, "c": 5.625}, "sites": [["La", "4j", 0.1079, 0.2632, 0], ["Pd", "4j", 0.4052, 0.6898, 0], ["O", "2e", 0, 0, 0.25], ["O", "8k", 0.2018, 0.5944, 0.2423]], "relaxed_in": "r²SCAN", "starting_structure": "a measured one from the Crystallography Open Database"}, "values": {"r²SCAN_gap_without_the_coupling_eV": 1.47, "r²SCAN_gap_with_the_coupling_eV": 1.45, "valence_top_at": "M", "conduction_bottom_at": "Γ", "valence_spin_splitting_meV": 0, "valence_spin_splitting_coefficient_α_eV_Å": 0, "conduction_spin_splitting_meV": 0, "conduction_spin_splitting_coefficient_α_eV_Å": 0}, "ground_state": {"method": "r²SCAN", "program": "dft", "energy_above_hull_meV_per_atom": 0, "magnetic_order": "none"}, "notes_on_the_results": {"notes": ["Without the coupling, neither edge is a threefold level that lies clear of the other bands, so no split-off energy is given."]}, "run_times": {"this_property": ["r²SCAN+SOC single point with band energies (18 atoms, 36 k-points, with a search for the band edges): 7.0 min on 16 vCPUs (AMD EPYC)."]}}